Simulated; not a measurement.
{"formula": "Mg3CuAl3Si2", "space_group": "P-62m", "property": "relaxed structure and formation energy", "method": {"name": "r²SCAN", "program": "dft", "known_error": "On alloys and other crystals with few anions or none in our tests, it missed measured formation enthalpies by 0.05 eV per atom and volumes by 1.5% on average. Its competing phases and elements may have used any of our builds. Put on one zero, their energies agreed within 0.13 meV per atom in nine of ten, but about one magnetic run in fifty ended in another state."}, "notes": ["A learned potential took the relaxation's first steps, and DFT finished it. No distortion of lower symmetry was looked for, except any that an order of spins or orbitals brings, so the crystal may be unstable against one.", "The hull is built from a list of measured and predicted phases of these elements, in the same method. Most of those were relaxed by a learned potential and then loosely by DFT, which in a few left the potential's cell as it was.", "In our tests the cohesive energies of 22 transition metals missed by 0.4 eV per atom on average, and a compound carries its elements' errors in proportion.", "The states at the Fermi level are averaged over about 0.1 eV.", "The formation energy is relative to hcp Mg, fcc Cu, fcc Al and diamond Si.", "Our list of phases has no other structure of this formula, so none was compared."], "values": {"formation_energy_eV_per_atom": -0.136, "energy_above_hull_meV_per_atom": 36, "cohesive_energy_eV_per_atom": 3.37, "band_gap_eV": 0.0, "states_at_fermi_level_per_eV_per_atom": 0.29, "unenhanced_sommerfeld_coefficient_mJ_per_K2_per_mol_of_atoms": 0.69, "density_g_per_cm3": 3.0, "volume_Å3_per_atom": 16.8, "magnetic_order": "none", "dimensions_of_bonding": 3, "is_polar": false, "nearest_neighbours_Å": {"Al–Si": 2.55, "Cu–Al": 2.56, "Mg–Cu": 2.67}, "neighbours": {"Mg": "1 Cu at 2.67 Å, 4 Si at 2.83 Å and 6 Al at 3.07 Å", "Cu": "6 Al at 2.56 Å and 3 Mg at 2.67 Å", "Al": "2 Si at 2.55 Å, 2 Cu at 2.56 Å, 2 Al at 2.78 Å and 6 Mg at 3.07 Å", "Si": "3 Al at 2.55 Å and 6 Mg at 2.83 Å"}, "shortest_distances_of_other_pairs_Å": {"Mg–Mg": 3.48, "Si–Si": 3.82, "Cu–Cu": 4.0}, "lowest_mixture_of_other_formulas": [{"formula": "Mg2Si", "space_group": "Fm-3m", "share_of_atoms": 0.5, "formation_energy_eV_per_atom": -0.204, "structure_is_from": "the Materials Project"}, {"formula": "CuAl2", "space_group": "Fm-3m", "share_of_atoms": 0.333, "formation_energy_eV_per_atom": -0.211, "structure_is_from": "the Materials Project"}, {"formula": "Al", "share_of_atoms": 0.111}, {"formula": "Si", "share_of_atoms": 0.056}], "energy_above_that_mixture_meV_per_atom": 36}, "structure": {"cell": {"a": 6.608, "c": 3.998}, "sites": [["Mg", "3f", 0.4044, 0, 0], ["Cu", "1a", 0, 0, 0], ["Al", "3g", 0.757, 0, 0.5], ["Si", "2d", "1/3", "2/3", 0.5]], "relaxed_in": "r²SCAN", "before_relaxation": {"source": "a calculated one from the Alexandria database", "space_group": "P-62m", "cell": {"a": 6.657, "c": 4.01}, "sites": [["Mg", "3f", 0.4049, 0, 0], ["Cu", "1a", 0, 0, 0], ["Al", "3g", 0.7564, 0, 0.5], ["Si", "2d", "1/3", "2/3", 0.5]]}}, "notes_on_the_results": {"notes": ["No moments survive from a start with parallel spins.", "Its electrons could fill whole bands, but these overlap the next by at least 1.36 eV."]}, "run_times": {"relaxation_and_ground_state": ["The learned potential PET-MAD, first guess at the structure, which DFT may not use (9 atoms): 13 s on 4 vCPUs (AMD EPYC).", "r²SCAN single point, 4 runs (9 atoms): from 6 s (243 k-points, light settings) to 13 s (243 k-points, spin-polarised, light settings) on 4 vCPUs (AMD EPYC), summing to 38 s.", "r²SCAN relaxation (9 atoms, 360 k-points, 5 steps): 18 s on 4 vCPUs (AMD EPYC).", "r²SCAN relaxation (9 atoms, 768 k-points, 4 steps): 14 s on 16 vCPUs (AMD EPYC).", "r²SCAN single point with band energies (9 atoms, 360 k-points, bands at 144 k-points): 5 s on 16 vCPUs (AMD EPYC).", "Together these used 9.7 vCPU-minutes."]}}